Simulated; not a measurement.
{"series": "A free film of non-polar orthorhombic (Pbcn) HfO2 with (011) faces, 8 layers of cations thick, at its crystal's own lattice, with n × (H2O taken up) on each face of the cell", "what_changes": "the number n", "about": "These values are gathered from the members' own records, and the series may have further members that aren't given here. A pair of members is compared in the methods that have both. The methods disagree on it if two put it in opposite orders, each by more than any stated margin, and it's otherwise too close to tell if one is within that margin. Signs are counted likewise. A percentage is null where the mean size is within the margin. Agreement between methods doesn't show that they're right.", "quantities": [{"quantity": "the mean surface energy of its two faces, against free H2O at 0 K, in J/m²", "methods_and_checks": ["Single points, in VASP unless another code is named, on r²SCAN+rVV10 structures that the learned potential PET-MAD searched, at 0 K with static nuclei. One-shot HSE06 is HSE06's energy and levels on r²SCAN+rVV10's orbitals, without self-consistency. r²SCAN+rVV10's adsorption energies of water, with no vibrations, against 10 heats measured on oxides' powders: 39% off on average (our mark is 25%), and 10 are too large in size; the changes between them are 59% off (mark 50%), and 26 of 33 go the right way. This missed our marks. r²SCAN+rVV10's adsorption energies of water and ammonia, with no vibrations, against 6 from thermal desorption off single faces of TiO2 and MgO: 24% off on average (our mark is 25%), and 5 are too large in size; the changes between them are 40% off (mark 50%), and 6 of 6 go the right way. This met our marks. r²SCAN+rVV10's surface energies with water, against 7 measured on powders: 62% off on average (our mark is 25%), and 0 are too large in size; the changes between them are 92% off (mark 50%), and 13 of 17 go the right way. This missed our marks. A search with twice the effort, from another seed, found a lower form, by over 0.02 J/m², in 3 of 34 films with an ending or moved ions that keep their phase. The largest gain was 0.09 J/m², or 8% of their mean surface energy. The records give the forms so found, but a film with no such start may have missed as much."], "members": [{"member": "n = 2", "note": "A film that we count as having left this phase is 0.04 J/m² lower in r²SCAN+rVV10. The bare film that its change counts from lies on another cut of the crystal, so that change includes rearranging the film from one cut to the other.", "r²SCAN+rVV10": 0.403, "r²SCAN": 0.325, "PBEsol": 0.227, "LDA": 0.061, "one-shot HSE06": 0.367}, {"member": "n = 3", "note": "The bare film that its change counts from lies on another cut of the crystal, so that change includes rearranging the film from one cut to the other.", "r²SCAN+rVV10": -0.173, "r²SCAN": -0.211, "PBEsol": -0.282, "LDA": -0.576, "one-shot HSE06": -0.101}], "agreement": {"margin": 0.02, "all methods": {"on_each_member's_sign": {"agree": 2, "disagree": 0}, "on_each_pair's_order": {"agree": 1, "disagree": 0}}, "r²SCAN against r²SCAN+rVV10": {"on_each_member's_sign": {"agree": 2, "disagree": 0}, "on_each_pair's_order": {"agree": 1, "disagree": 0}, "mean_difference": -0.058, "mean_absolute_difference_as_percent_of_the_mean_size": 20.1, "mean_absolute_difference_in_changes_between_members_as_percent_of_their_mean_size": 6.9}, "PBEsol against r²SCAN+rVV10": {"on_each_member's_sign": {"agree": 2, "disagree": 0}, "on_each_pair's_order": {"agree": 1, "disagree": 0}, "mean_difference": -0.143, "mean_absolute_difference_as_percent_of_the_mean_size": 49.5, "mean_absolute_difference_in_changes_between_members_as_percent_of_their_mean_size": 11.6}, "LDA against r²SCAN+rVV10": {"on_each_member's_sign": {"agree": 2, "disagree": 0}, "on_each_pair's_order": {"agree": 1, "disagree": 0}, "mean_difference": -0.372, "mean_absolute_difference_as_percent_of_the_mean_size": 129.3, "mean_absolute_difference_in_changes_between_members_as_percent_of_their_mean_size": 10.6}, "one-shot HSE06 against r²SCAN+rVV10": {"on_each_member's_sign": {"agree": 2, "disagree": 0}, "on_each_pair's_order": {"agree": 1, "disagree": 0}, "mean_difference": 0.018, "mean_absolute_difference_as_percent_of_the_mean_size": 18.8, "mean_absolute_difference_in_changes_between_members_as_percent_of_their_mean_size": 18.8}}}, {"quantity": "the film's energy over the compound's usual crystal, against free H2O at 0 K, in meV per cation", "methods_and_checks": ["Single points, in VASP unless another code is named, on r²SCAN+rVV10 structures that the learned potential PET-MAD searched, at 0 K with static nuclei. One-shot HSE06 is HSE06's energy and levels on r²SCAN+rVV10's orbitals, without self-consistency. r²SCAN+rVV10's adsorption energies of water, with no vibrations, against 10 heats measured on oxides' powders: 39% off on average (our mark is 25%), and 10 are too large in size; the changes between them are 59% off (mark 50%), and 26 of 33 go the right way. This missed our marks. r²SCAN+rVV10's adsorption energies of water and ammonia, with no vibrations, against 6 from thermal desorption off single faces of TiO2 and MgO: 24% off on average (our mark is 25%), and 5 are too large in size; the changes between them are 40% off (mark 50%), and 6 of 6 go the right way. This met our marks. r²SCAN+rVV10's surface energies with water, against 7 measured on powders: 62% off on average (our mark is 25%), and 0 are too large in size; the changes between them are 92% off (mark 50%), and 13 of 17 go the right way. This missed our marks. A search with twice the effort, from another seed, found a lower form, by over 0.02 J/m², in 3 of 34 films with an ending or moved ions that keep their phase. The largest gain was 0.09 J/m², or 8% of their mean surface energy. The records give the forms so found, but a film with no such start may have missed as much."], "members": [{"member": "n = 2", "note": "A film that we count as having left this phase is 0.04 J/m² lower in r²SCAN+rVV10. The bare film that its change counts from lies on another cut of the crystal, so that change includes rearranging the film from one cut to the other.", "r²SCAN+rVV10": 239.3, "r²SCAN": 188.6, "PBEsol": 200.1, "LDA": 202.7, "one-shot HSE06": 173.9}, {"member": "n = 3", "note": "The bare film that its change counts from lies on another cut of the crystal, so that change includes rearranging the film from one cut to the other.", "r²SCAN+rVV10": 69.3, "r²SCAN": 30.3, "PBEsol": 49.7, "LDA": 14.9, "one-shot HSE06": 35.6}], "agreement": {"margin": 3.0, "all methods": {"on_each_member's_sign": {"agree": 2, "disagree": 0}, "on_each_pair's_order": {"agree": 1, "disagree": 0}}, "r²SCAN against r²SCAN+rVV10": {"on_each_member's_sign": {"agree": 2, "disagree": 0}, "on_each_pair's_order": {"agree": 1, "disagree": 0}, "mean_difference": -44.9, "mean_absolute_difference_as_percent_of_the_mean_size": 29.1, "mean_absolute_difference_in_changes_between_members_as_percent_of_their_mean_size": 6.9}, "PBEsol against r²SCAN+rVV10": {"on_each_member's_sign": {"agree": 2, "disagree": 0}, "on_each_pair's_order": {"agree": 1, "disagree": 0}, "mean_difference": -29.4, "mean_absolute_difference_as_percent_of_the_mean_size": 19.1, "mean_absolute_difference_in_changes_between_members_as_percent_of_their_mean_size": 11.5}, "LDA against r²SCAN+rVV10": {"on_each_member's_sign": {"agree": 2, "disagree": 0}, "on_each_pair's_order": {"agree": 1, "disagree": 0}, "mean_difference": -45.5, "mean_absolute_difference_as_percent_of_the_mean_size": 29.5, "mean_absolute_difference_in_changes_between_members_as_percent_of_their_mean_size": 10.5}, "one-shot HSE06 against r²SCAN+rVV10": {"on_each_member's_sign": {"agree": 2, "disagree": 0}, "on_each_pair's_order": {"agree": 1, "disagree": 0}, "mean_difference": -49.5, "mean_absolute_difference_as_percent_of_the_mean_size": 32.1, "mean_absolute_difference_in_changes_between_members_as_percent_of_their_mean_size": 18.6}}}, {"quantity": "the film's gap, in eV", "methods_and_checks": ["Single points, in VASP unless another code is named, on r²SCAN+rVV10 structures that the learned potential PET-MAD searched, at 0 K with static nuclei. One-shot HSE06 is HSE06's energy and levels on r²SCAN+rVV10's orbitals, without self-consistency. The crystals' ionisation energies in HSE06, one-shot or self-consistent, against 9 from photoemission on oxides and GaN: 7% off on average (our mark is 10%), and 3 are too large in size; the changes between them are 71% off (mark 50%), and 24 of 27 go the right way. This missed our marks. A search with twice the effort, from another seed, found a lower form, by over 0.02 J/m², in 3 of 34 films with an ending or moved ions that keep their phase. The largest gain was 0.09 J/m², or 8% of their mean surface energy. The records give the forms so found, but a film with no such start may have missed as much. With hydrogen on the faces, the levels depend on which of several nearly tied arrangements is lowest. In 33 of our first 94 watered films with several forms, those within 0.1 eV of each other differed by over 0.5 eV in the vacuum's step, and by up to 1.9 eV, or 30% of an ionisation energy. One-shot gaps are wider than self-consistent ones by 10% in TiO2, 32% in CeO2, and within 5% of them in our other compounds that had both."], "members": [{"member": "n = 2", "note": "A film that we count as having left this phase is 0.04 J/m² lower in r²SCAN+rVV10. The bare film that its change counts from lies on another cut of the crystal, so that change includes rearranging the film from one cut to the other.", "r²SCAN+rVV10": 5.3, "one-shot HSE06": 6.34}, {"member": "n = 3", "note": "The bare film that its change counts from lies on another cut of the crystal, so that change includes rearranging the film from one cut to the other.", "r²SCAN+rVV10": 5.36, "one-shot HSE06": 6.6}], "agreement": {"margin": 0.05, "one-shot HSE06 against r²SCAN+rVV10": {"on_each_member's_sign": {"agree": 2, "disagree": 0}, "on_each_pair's_order": {"agree": 1, "disagree": 0}, "mean_difference": 1.14, "mean_absolute_difference_as_percent_of_the_mean_size": 21.4, "mean_absolute_difference_in_changes_between_members_as_percent_of_their_mean_size": 333.3}}}, {"quantity": "the crystal's ionisation energy through the film's faces, as their mean, in eV", "methods_and_checks": ["Single points, in VASP unless another code is named, on r²SCAN+rVV10 structures that the learned potential PET-MAD searched, at 0 K with static nuclei. One-shot HSE06 is HSE06's energy and levels on r²SCAN+rVV10's orbitals, without self-consistency. The crystals' ionisation energies in HSE06, one-shot or self-consistent, against 9 from photoemission on oxides and GaN: 7% off on average (our mark is 10%), and 3 are too large in size; the changes between them are 71% off (mark 50%), and 24 of 27 go the right way. This missed our marks. A search with twice the effort, from another seed, found a lower form, by over 0.02 J/m², in 3 of 34 films with an ending or moved ions that keep their phase. The largest gain was 0.09 J/m², or 8% of their mean surface energy. The records give the forms so found, but a film with no such start may have missed as much. With hydrogen on the faces, the levels depend on which of several nearly tied arrangements is lowest. In 33 of our first 94 watered films with several forms, those within 0.1 eV of each other differed by over 0.5 eV in the vacuum's step, and by up to 1.9 eV, or 30% of an ionisation energy. One-shot gaps are wider than self-consistent ones by 10% in TiO2, 32% in CeO2, and within 5% of them in our other compounds that had both."], "members": [{"member": "n = 2", "note": "A film that we count as having left this phase is 0.04 J/m² lower in r²SCAN+rVV10. The bare film that its change counts from lies on another cut of the crystal, so that change includes rearranging the film from one cut to the other.", "r²SCAN+rVV10": 6.76, "one-shot HSE06": 7.5}, {"member": "n = 3", "note": "The bare film that its change counts from lies on another cut of the crystal, so that change includes rearranging the film from one cut to the other.", "r²SCAN+rVV10": 7.42, "one-shot HSE06": 8.16}], "agreement": {"margin": 0.05, "one-shot HSE06 against r²SCAN+rVV10": {"on_each_member's_sign": {"agree": 2, "disagree": 0}, "on_each_pair's_order": {"agree": 1, "disagree": 0}, "mean_difference": 0.74, "mean_absolute_difference_as_percent_of_the_mean_size": 10.4, "mean_absolute_difference_in_changes_between_members_as_percent_of_their_mean_size": 0.0}}}, {"quantity": "the energy of the change from the bare film, against free H2O at 0 K, in eV for each (H2O taken up)", "methods_and_checks": ["Single points, in VASP unless another code is named, on r²SCAN+rVV10 structures that the learned potential PET-MAD searched, at 0 K with static nuclei. One-shot HSE06 is HSE06's energy and levels on r²SCAN+rVV10's orbitals, without self-consistency. r²SCAN+rVV10's adsorption energies of water, with no vibrations, against 10 heats measured on oxides' powders: 39% off on average (our mark is 25%), and 10 are too large in size; the changes between them are 59% off (mark 50%), and 26 of 33 go the right way. This missed our marks. r²SCAN+rVV10's adsorption energies of water and ammonia, with no vibrations, against 6 from thermal desorption off single faces of TiO2 and MgO: 24% off on average (our mark is 25%), and 5 are too large in size; the changes between them are 40% off (mark 50%), and 6 of 6 go the right way. This met our marks. r²SCAN+rVV10's surface energies with water, against 7 measured on powders: 62% off on average (our mark is 25%), and 0 are too large in size; the changes between them are 92% off (mark 50%), and 13 of 17 go the right way. This missed our marks. A search with twice the effort, from another seed, found a lower form, by over 0.02 J/m², in 3 of 34 films with an ending or moved ions that keep their phase. The largest gain was 0.09 J/m², or 8% of their mean surface energy. The records give the forms so found, but a film with no such start may have missed as much."], "members": [{"member": "n = 2", "note": "A film that we count as having left this phase is 0.04 J/m² lower in r²SCAN+rVV10. The bare film that its change counts from lies on another cut of the crystal, so that change includes rearranging the film from one cut to the other.", "r²SCAN+rVV10": -1.973, "r²SCAN": -1.81, "PBEsol": -1.739, "LDA": -2.151, "one-shot HSE06": -1.589}, {"member": "n = 3", "note": "The bare film that its change counts from lies on another cut of the crystal, so that change includes rearranging the film from one cut to the other.", "r²SCAN+rVV10": -1.769, "r²SCAN": -1.629, "PBEsol": -1.56, "LDA": -1.935, "one-shot HSE06": -1.428}], "agreement": {"margin": 0.03, "all methods": {"on_each_member's_sign": {"agree": 2, "disagree": 0}, "on_each_pair's_order": {"agree": 1, "disagree": 0}}, "r²SCAN against r²SCAN+rVV10": {"on_each_member's_sign": {"agree": 2, "disagree": 0}, "on_each_pair's_order": {"agree": 1, "disagree": 0}, "mean_difference": 0.151, "mean_absolute_difference_as_percent_of_the_mean_size": 8.1, "mean_absolute_difference_in_changes_between_members_as_percent_of_their_mean_size": 11.3}, "PBEsol against r²SCAN+rVV10": {"on_each_member's_sign": {"agree": 2, "disagree": 0}, "on_each_pair's_order": {"agree": 1, "disagree": 0}, "mean_difference": 0.221, "mean_absolute_difference_as_percent_of_the_mean_size": 11.8, "mean_absolute_difference_in_changes_between_members_as_percent_of_their_mean_size": 12.3}, "LDA against r²SCAN+rVV10": {"on_each_member's_sign": {"agree": 2, "disagree": 0}, "on_each_pair's_order": {"agree": 1, "disagree": 0}, "mean_difference": -0.172, "mean_absolute_difference_as_percent_of_the_mean_size": 9.2, "mean_absolute_difference_in_changes_between_members_as_percent_of_their_mean_size": 5.9}, "one-shot HSE06 against r²SCAN+rVV10": {"on_each_member's_sign": {"agree": 2, "disagree": 0}, "on_each_pair's_order": {"agree": 1, "disagree": 0}, "mean_difference": 0.363, "mean_absolute_difference_as_percent_of_the_mean_size": 19.4, "mean_absolute_difference_in_changes_between_members_as_percent_of_their_mean_size": 21.1}}}, {"quantity": "the mean surface stress, in N/m", "methods_and_checks": ["Single points, in VASP unless another code is named, on r²SCAN+rVV10 structures that the learned potential PET-MAD searched, at 0 K with static nuclei. One-shot HSE06 is HSE06's energy and levels on r²SCAN+rVV10's orbitals, without self-consistency. It hasn't been checked against measurements. A search with twice the effort, from another seed, found a lower form, by over 0.02 J/m², in 3 of 34 films with an ending or moved ions that keep their phase. The largest gain was 0.09 J/m², or 8% of their mean surface energy. The records give the forms so found, but a film with no such start may have missed as much."], "members": [{"member": "n = 2", "note": "A film that we count as having left this phase is 0.04 J/m² lower in r²SCAN+rVV10. The bare film that its change counts from lies on another cut of the crystal, so that change includes rearranging the film from one cut to the other.", "r²SCAN+rVV10": -0.18}, {"member": "n = 3", "note": "The bare film that its change counts from lies on another cut of the crystal, so that change includes rearranging the film from one cut to the other.", "r²SCAN+rVV10": 0.53}]}]}